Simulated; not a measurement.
{"formula": "TlSr2YBr8", "space_group": "P2/m", "property": "refractive index and optical absorption", "method": {"name": "r²SCAN+rVV10 by independent particles, moved to HSE06's gap, without excitons, local fields, phonons or spin–orbit coupling", "program": "dft", "known_error": "In our tests on 54 crystals with direct gaps over 1.2 eV, it missed the refractive index measured below the gap by 3% on average, while Abbe numbers were about a quarter too high, and absorption near the edge was often only half the measured."}, "notes": ["If p, d or f levels of Tl form a band edge, spin–orbit coupling mixes them, which can brighten a weak or forbidden transition, though not one that parity forbids, and can shrink the spread between polarisations.", "The onsets rest on HSE06's gap, which is too narrow in such halides, and leave out excitons, which lower a real edge and so take back part of that error. In our tests on five, that gap lay from 1.5 eV under the measured edge of absorption to 0.3 above it.", "In our tests on five halides of Tl or Pb, HSE06's gap with the coupling was 0.4 to 1.0 eV narrower than the measured one.", "Coordinates of k are in the reciprocal axes of the conventional cell.", "The remaining notes are on the crystal's structure and ground state.", "The gap of a halide in r²SCAN+rVV10 is typically 25 to 35% too narrow, by our tests."], "values": {"refractive_index_at_long_wavelengths": 1.83, "electronic_permittivity": 3.34, "refractive_index_at_589_nm": 1.87, "refractive_index_at_589_nm_by_polarisation": {"at 44° from c": 1.85, "at 44° from a": 1.87, "along b": 1.9}, "birefringence_at_long_wavelengths": 0.046, "birefringence_at_589_nm": 0.054, "abbe_number": 26, "onset_of_direct_absorption_at_1_per_μm_eV": 4.47, "onset_above_band_gap_eV": 0.13, "onset_of_direct_absorption_at_10_per_μm_eV": 5.46, "direct_absorption_at_589_nm_per_μm": 0, "efficiency_of_an_ideal_solar_cell_0.5_μm_thick_by_direct_absorption_percent": 0.0}, "structure": {"cell": {"a": 6.729, "b": 9.267, "c": 7.033, "beta": 89.89}, "sites": [["Tl", "1a", 0, 0, 0], ["Sr", "2l", 0.5, 0.2494, 0.5], ["Y", "1b", 0, 0.5, 0], ["Br", "2m", 0.252, 0, 0.6231], ["Br", "2n", 0.2391, 0.5, 0.6641], ["Br", "4o", 0.2446, 0.2858, 0.1456]], "relaxed_in": "r²SCAN+rVV10", "starting_structure": "a calculated one from the Alexandria database"}, "ground_state": {"method": "r²SCAN+rVV10", "program": "dft", "energy_above_hull_meV_per_atom": 71, "magnetic_order": "none"}, "notes_on_the_results": {"notes": ["Every transition is moved up by 0.64 eV, which makes the least direct gap 4.41 eV, as in HSE06. The band gap in HSE06 is 4.34 eV, and without phonons nothing is absorbed between the two.", "The transition across r²SCAN+rVV10's least direct gap, at the zone-boundary point k = (0.5, 0.5, 0), is weak: its Kane energy 2|p|²/m is 0.04 eV, as a mean over polarisations. The first transition at that point whose mean Kane energy is 1 eV or more lies 1.43 eV higher.", "Some polarisation reaches 1 per μm at 4.45 eV, and at 5.27 eV all of them do, a spread of 0.82 eV. The first polarisation lies along b and the last along b, 0° apart.", "Up to 11 eV, the mean ε₂, smoothed by 0.1 eV, has peaks of 0.64 at 4.8 eV, 4.4 at 6.6 eV, 4.6 at 7.5 eV and 3.4 at 9.9 eV."]}, "run_times": {"this_property": ["HSE06 single point with band energies (12 atoms, 12 k-points, bands at 6 k-points): 21 s on 16 vCPUs (Intel Xeon).", "r²SCAN+rVV10 single point with independent-particle optics (12 atoms, 36 k-points, 18-point k-mesh for the optics, 140 bands, k·p interpolation between the k-points): 2.2 min on 4 vCPUs (Intel Xeon).", "r²SCAN+rVV10 single point with independent-particle optics (12 atoms, 36 k-points, 1 k-point for the optics, 50 empty bands): 56 s on 4 vCPUs (Intel Xeon).", "Together these used 18 vCPU-minutes."]}}